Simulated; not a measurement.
{"formula": "AuAsOSe", "space_group": "P2_1", "property": "band gap", "method": {"name": "HSE06, without phonons or spin–orbit coupling, but for the values that name the coupling", "program": "dft", "known_error": "In our tests on 150 semiconductors to which it gave 1 to 4 eV, HSE06 missed the measured gap by 0.3 eV on average, and was up to about 1 eV too narrow in ionic ones."}, "notes": ["HSE06's band edges were sought on its k-mesh, at points where the ground state's bands lie at or near their edges, and where its own levels pointed to a narrower gap. So a place that symmetry doesn't fix is usually taken from those bands, and is only rough.", "The change that spin–orbit coupling makes to the gap is from HSE06 made self-consistent with it.", "In our tests on 16 gaps under 4 eV, HSE06 with the coupling was 0.2 eV narrower than measured on average, and it can be 1 eV narrower in an ionic crystal.", "Coordinates of k are in the reciprocal axes of the conventional cell."], "caution": "The crystal's structure or ground state is in some doubt; see the notes after the results.", "structure": {"cell": {"a": 6.915, "b": 4.604, "c": 11.895, "beta": 98.19}, "sites": [["Au", "2a", 0.0568, 0, 0.1997], ["Au", "2a", 0.3457, 0.2112, 1], ["As", "2a", 0.1405, 0.6013, 0.4674], ["As", "2a", 0.4445, 0.3976, 0.6808], ["O", "2a", 0.0848, 0.2271, 0.4888], ["O", "2a", 0.2931, 0.6658, 0.601], ["Se", "2a", 0.2175, 0.1788, 0.7996], ["Se", "2a", 0.3591, 0.265, 0.2042]], "relaxed_in": "r²SCAN", "starting_structure": "a calculated one from the Open Quantum Materials Database"}, "values": {"band_gap_eV": 2.55, "gap_type": "indirect", "valence_top_at": "zone-boundary point k = (0, 0, 0.5)", "conduction_bottom_at": "near k = (0.37, 0.37, 0.06)", "least_direct_gap_eV": 2.68, "least_direct_gap_at": "Γ", "band_gap_with_spin_orbit_eV": 2.45, "least_direct_gap_with_spin_orbit_eV": 2.59}, "ground_state": {"method": "r²SCAN", "program": "dft", "energy_above_hull_meV_per_atom": 90, "band_gap_eV": 1.98, "band_gap_with_spin_orbit_eV": 1.87, "magnetic_order": "none"}, "notes_on_the_results": {"notes": ["The remaining notes are on the crystal's structure and ground state.", "The crystal's relaxation moved far from the starting structure."]}, "run_times": {"this_property": ["HSE06 single point with band energies, 2 runs (16 atoms): 28 s (12 k-points, bands at 4 k-points) and 60 s (30 k-points, bands at 7 k-points) on 16 vCPUs (AMD EPYC).", "HSE06+SOC single point with band energies (16 atoms, 12 k-points, bands at 4 k-points): 2.1 min on 32 vCPUs (AMD EPYC).", "Together these used 92 vCPU-minutes."]}}